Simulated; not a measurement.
{"formula": "C10H7ClN2", "space_group": "P2_1/c", "property": "Bader charges", "method": {"name": "r²SCAN+rVV10, with Bader's analysis of the density", "program": "our DFT code", "known_error": "In our tests on over 100 crystals, our DFT code's and VASP's mean charges of an element differed by 0.01 e in the median, and by about 0.3 e at most, in perchlorates, where our DFT code's match a calculation with all the electrons."}, "notes": ["Sites are numbered by element in the order of the structure's list, and are given only where an element's atoms differ by 0.05 e or more.", "A Bader charge is not an oxidation state: in a salt it's usually smaller, and in an alloy it also counts how the atoms share the space.", "Our own script averages the atoms' charges, and gives any maximum of the density on a bond between two like atoms of a non-metal or metalloid to those atoms.", "The remaining notes are on the crystal's structure and ground state.", "In a crystal of molecules, the gap in r²SCAN+rVV10 was typically 35 to 45% narrower than by G₀W₀ in our tests."], "structure": {"cell": {"a": 9.658, "b": 10.587, "c": 8.57, "beta": 100.84}, "sites": [["C", "4e", 0.0181, 0.1852, 0.4531], ["C", "4e", 0.0046, 0.5005, 0.2916], ["C", "4e", 0.1189, 0.0658, 0.2632], ["C", "4e", 0.1108, 0.6252, 0.1018], ["C", "4e", 0.1331, 0.1563, 0.3847], ["C", "4e", 0.1194, 0.5314, 0.2219], ["C", "4e", 0.2485, 0.636, 0.0651], ["C", "4e", 0.2906, 0.726, 0.9474], ["C", "4e", 0.3327, 0.5508, 0.1599], ["C", "4e", 0.4286, 0.7196, 0.5047], ["H", "4e", 0.0295, 0.2532, 0.5496], ["H", "4e", 0.0113, 0.0703, 0.8836], ["H", "4e", 0.2341, 0.2015, 0.4248], ["H", "4e", 0.2153, 0.6957, 0.4251], ["H", "4e", 0.2977, 0.0784, 0.8343], ["H", "4e", 0.291, 0.6819, 0.8317], ["H", "4e", 0.4439, 0.5315, 0.1705], ["N", "4e", 0.255, 0.0125, 0.7532], ["N", "4e", 0.4618, 0.1778, 0.9453], ["Cl", "4e", 0.2643, 0.0371, 0.1738]], "relaxed_in": "r²SCAN+rVV10", "starting_structure": "a measured one from the Crystallography Open Database"}, "values": {"mean_charges_e": {"C": 0.19, "H": 0.15, "N": -1.34, "Cl": -0.27}, "charges_of_unlike_sites_e": {"C1": -0.03, "C2": 0.02, "C3": 0.02, "C4": -0.01, "C5": 0.0, "C6": 0.43, "C7": 0.01, "C8": 0.11, "C9": 0.39, "C10": 0.97, "H1": 0.06, "H2": 0.08, "H3": 0.09, "H4": 0.1, "H5": 0.51, "H6": 0.1, "H7": 0.11}, "mean_basin_volumes_Å3": {"C": 10.0, "H": 5.8, "N": 19.0, "Cl": 30.6}}, "ground_state": {"method": "r²SCAN+rVV10", "program": "our DFT code", "energy_above_hull_meV_per_atom": 293, "magnetic_order": "none"}, "notes_on_the_results": {"notes": ["The basins leave out 3% of the cell, where the density is under 0.001 electrons per bohr³.", "The remaining notes are on the crystal's structure and ground state.", "Its volume ends 9% smaller than in the measured structure from which it began. The calculation leaves out thermal and zero-point expansion."]}, "run_times": {"this_property": ["Our DFT code, r²SCAN+rVV10 single point with Bader charges (80 atoms, 48 k-points): 47 s on 16 vCPUs (Intel Xeon)."]}}